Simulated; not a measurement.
{"formula": "MgRu6P4", "space_group": "P-6m2", "property": "electric field gradients and quadrupole couplings", "method": {"name": "r²SCAN", "program": "dft", "known_error": "In our tests on 74 crystals, 83 quadrupole couplings of various elements lay typically 10% from the measured ones, and within 25% four times in five, though small ones can be far off."}, "notes": ["The gradients are for atoms at rest. Vzz is the tensor's principal value of largest size. A coupling is the size of eQVzz/h, for the isotope's tabulated quadrupole moment Q (Stone, IAEA, INDC(NDS)-0833, 2021). A site's number counts its element's sites in the structure's order."], "values": {"sites": {"Mg": {"Vzz_1e21_V_per_m2": -0.11, "asymmetry": 0.0, "Vzz_axis": "along c", "isotope": "25Mg", "quadrupole_coupling_size_MHz": 0.547, "highest_NQR_line_MHz": 0.164}, "Ru1": {"Vzz_1e21_V_per_m2": -6.65, "asymmetry": 0.28, "isotope": "101Ru", "quadrupole_coupling_size_MHz": 74.0, "highest_NQR_line_MHz": 21.9}, "Ru2": {"Vzz_1e21_V_per_m2": -6.81, "asymmetry": 0.1, "isotope": "101Ru", "quadrupole_coupling_size_MHz": 75.8, "highest_NQR_line_MHz": 22.7}, "P1": {"Vzz_1e21_V_per_m2": 0.1, "asymmetry": 0.0}, "P2": {"Vzz_1e21_V_per_m2": -2.96, "asymmetry": 0.48}}}, "structure": {"cell": {"a": 6.981, "c": 3.536}, "sites": [["Mg", "1a", 0, 0, 0], ["Ru", "3j", 0.5379, 0.4621, 0], ["Ru", "3k", 0.1955, 0.8045, 0.5], ["P", "1c", "1/3", "2/3", 0], ["P", "3k", 0.8147, 0.1853, 0.5]], "relaxed_in": "r²SCAN", "starting_structure": "a calculated one, made by putting other elements into a structure from the Materials Project or the Crystallography Open Database and relaxing it with the learned potential PET-OMat"}, "ground_state": {"method": "r²SCAN", "program": "dft", "energy_above_hull_meV_per_atom": 0, "magnetic_order": "none"}, "notes_on_the_results": {"notes": ["At Ru1, Ru2, P1 and P2, a coarser mesh of k-points may change the gradient by up to a quarter, or by 0.04 × 10²¹ V/m² where it is small."]}, "run_times": {"this_property": ["r²SCAN single point with electric field gradients, 2 runs (11 atoms): 23 s (686 k-points) and 39 s (1,458 k-points) on 4 vCPUs (AMD EPYC)."]}}